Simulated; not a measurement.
{"fragment": "CH2CNHCH", "formula": "C3H4N", "face": "Ru(0001)", "about": "Part of a network of reactions for the thermal atomic layer deposition of Ru on itself. The slab was cut from the crystal at rev-vdW-DF2's lattice (a = 2.711, c = 4.276 Å), and is 6.4 Å thick, with its lowest 50% of atoms held. In rev-vdW-DF2's tests of this slab with Cl, CO and an adatom, a finer k-mesh than the energies' moved an energy of adsorption by up to 0.01 eV (0.5%), a wider cell (where the site was the same) by 0.01 eV (0.6%), and more held layers by 0.07 eV (3.3%), where the percentages are of those energies' mean size.", "method": "Plane-wave PAW DFT. rev-vdW-DF2 made the structures and vibrations, from starts that learned potentials proposed, and r²SCAN+rVV10, optB88-vdW and RPBE are single points on those structures. optB88-vdW is close kin to rev-vdW-DF2, so their agreement shows little, and RPBE has no dispersion, so it binds large fragments too weakly. A star marks what is adsorbed. Each fragment is alone in its cell on a clean face, where a film that grows is crowded and rough. Energies are electronic, with no zero-point energy unless they say so. The slab is Ru64, with its lowest 32 atoms held, in a cell of 1.02 nm² by 22.5 Å, with a dipole correction. Its k-mesh is 2×2 shifted for structures and 3×3 shifted for energies, which are extrapolated from a Gaussian smearing of 0.2 eV. Each energy had a search for lower electronic states. rev-vdW-DF2's also tested for a magnet, and the other methods have spin only where it found one. Free molecules and solids were relaxed in rev-vdW-DF2 too, in cells and meshes of their own, and each method has one cutoff for them and the slab. Atoms count as bonded within 1.22 times the sum of their covalent radii plus 0.1 Å, and hollows of different stacking aren't told apart. Wavenumbers are with the slab held still, so by the reduced mass the stretch of a bond to one of its atoms is too low, by up to about half where that atom is much the lighter.", "search": "The learned potential PET-MAD relaxed 56 starts, which were made by docking it at random sites. It then tried 32 changes to the lowest. Another learned potential relaxed 96 more starts. DFT relaxed 5 of the proposed structures.", "known_errors": ["Against 9 binding energies of H, O and small molecules on Ru, Rh and Ir, derived from measurements, the mean absolute error was 0.33 eV (29% of the mean size) in rev-vdW-DF2, 0.49 (43%) in r²SCAN+rVV10, 0.33 (29%) in optB88-vdW and 0.29 (25%) in RPBE. In rev-vdW-DF2, all of them were too strong. RPBE's error is mostly that of NH₃ and two alkanes, which it binds too weakly or not at all. In rev-vdW-DF2, 7 differences between them of over 0.2 eV (0.61 on average) were 25% off, and 100% had the right sign. So rev-vdW-DF2 missed our pass mark (0.2 eV and 25%, with differences under 50% off and 85% right in sign). Trends between faces are barely tested. No measured case had a halogen, a precursor or a large ligand, or was on Mo or a compound.", "A random 75 early fragments were searched again, about three times as hard and from another seed. In rev-vdW-DF2 that found a state over 0.1 eV lower (3% of a mean formation energy) in 6 of them, by at most 0.8 eV. The larger ones among them had had about 50 to 65 starts on PET-MAD, where later ones have 112."], "first_starts_that_became_something_else_on_PET-MAD": {"CH2CNH* + CH*": 1}, "formation_energy_eV": {"reaction": "3 CH4(g) + NH3(g) → CH2CNHCH* + 5.5 H2(g)", "rev-vdW-DF2": 2.72, "r²SCAN+rVV10": 3.0, "optB88-vdW": 2.85, "RPBE": 4.39, "range": "1.67 eV, 52% of their mean size (0.28 eV without RPBE)", "signs": "agree"}, "in_rev-vdW-DF2": {"bonded": "C to 2 Ru; N to 1 Ru; C to 3 Ru; C to 1 Ru", "bonds_to_the_slab_Å": {"C1–Ru(s)": [2.02, 2.27], "N3–Ru(s)": [2.21], "C5–Ru(s)": [2.04, 2.42, 2.49], "C6–Ru(s)": [2.22]}, "own_bonds_Å": {"C1–H2": 1.1, "C1–N3": 1.42, "N3–H4": 1.03, "N3–C5": 1.41, "C5–C6": 1.43, "C6–H7": 1.09, "C6–H8": 1.1}, "bader_charge_e": -0.62, "bader_charges_e": {"C1": 0.03, "H2": 0.05, "N3": -1.1, "H4": 0.4, "C5": 0.11, "C6": -0.15, "H7": 0.04, "H8": 0.01}, "work_function_eV": {"clean": 5.3, "with_it": 4.45}, "d_band_centre_of_the_bonded_atoms_when_clean_eV": -1.46, "largest_move_of_a_slab_atom_Å": 0.09, "wavenumbers_cm-1": "142 202 209 310 344 407 469 532 591 649 684 758 864 891 1061 1071 1199 1237 1400 1411 2921 2950 3044 3310", "poses_and_their_eV_above_it_on_the_structures_mesh": [["C to 2 Ru; N to 1 Ru; C to 3 Ru; C to 1 Ru", 0.0], ["C to 3 Ru (×2); N to 1 Ru; C to 1 Ru", 0.01], ["C to 1 Ru; C to 2 Ru (×2); H to 1 Ru", 0.34], ["C to 2 Ru (×2); N to 1 Ru; C to 1 Ru", 0.36], ["C to 1 Ru (×2); C to 2 Ru", 0.53]], "structure_Å": "C1 0.00 0.00 1.66; H2 0.70 0.52 2.34; N3 -0.23 -1.31 2.13; H4 0.35 -1.66 2.92; C5 -1.28 -2.14 1.69; C6 -1.32 -3.48 2.20; H7 -2.30 -3.89 2.44; H8 -0.52 -3.81 2.88; Ru(s) -0.93 0.83 0.08; Ru(s) 0.48 -1.53 0.04; Ru(s) -0.95 -3.89 0.05; Ru(s) -2.34 -1.54 0.05"}, "run_times": ["a search for a fragment's poses with the learned potential PET-MAD (72 atoms): 185 s on 16 vCPUs (AMD EPYC).", "relaxations with a learned potential, and not DFT (72 atoms): 12 s on one shared H100.", "rev-vdW-DF2 relaxation of a slab, 6 runs (64 to 72 atoms): 29 to 93 s each on 16 vCPUs (AMD EPYC).", "rev-vdW-DF2 single point on a slab, with a search for lower electronic states, 3 runs (64 to 72 atoms): 16 to 310 s each on 16 vCPUs (AMD EPYC).", "r²SCAN+rVV10 single point on a slab, with a search for lower electronic states, 2 runs (64 to 72 atoms): 130 to 157 s each on 16 vCPUs (AMD EPYC).", "optB88-vdW single point on a slab, with a search for lower electronic states, 2 runs (64 to 72 atoms): 32 to 49 s each on 16 vCPUs (AMD EPYC).", "RPBE single point on a slab, with a search for lower electronic states, 2 runs (64 to 72 atoms): 24 to 37 s each on 16 vCPUs (AMD EPYC).", "rev-vdW-DF2 force constants of an adsorbate by finite differences in the DFT code, 2 runs (72 atoms): 251 to 274 s each on 16 vCPUs (AMD EPYC)."]}